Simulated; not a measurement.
{"formula": "Pr2NiCoO6", "space_group": "R-3", "property": "Bader charges", "method": {"name": "r²SCAN+U (U = 2.4 eV on Ni and 2.3 eV on Co), with Bader's analysis of the density", "program": "our DFT code", "known_error": "In our tests on ten compounds of lanthanides with 4f in the core, our DFT code's charge on the lanthanide was 0.03 to 0.08 e higher than VASP's, and no other element's differed by more."}, "notes": ["A Bader charge is not an oxidation state: in a salt it's usually smaller, and in an alloy it also counts how the atoms share the space.", "Our own script averages the atoms' charges, and gives any maximum of the density on a bond between two like atoms of a non-metal or metalloid to those atoms.", "The remaining notes are on the crystal's structure and ground state.", "Pr is calculated as trivalent, with its 4f electrons held in the core, so their moment and levels are left out. Its PAW file is pslibrary's, regenerated with an added f projector that was set by agreement with VASP.", "Pr's filled 4f level can really lie above the anions' bands, and narrow the gap greatly.", "In our tests on oxides, the gap in r²SCAN with a U missed measured ones by 0.5 eV on average, and was about as often too wide as too narrow.", "r²SCAN+U can choose the wrong magnetic order, or give one to a crystal that really has none."], "structure": {"cell": {"a": 5.488, "c": 12.966}, "sites": [["Pr", "6c", 0, 0, 0.2506], ["Ni", "3a", 0, 0, 0], ["Co", "3b", 0, 0, 0.5], ["O", "18f", 0.0119, 0.4432, 0.2491]], "relaxed_in": "r²SCAN+U (U = 2.4 eV on Ni and 2.3 eV on Co)", "starting_structure": "a calculated one from the Alexandria database"}, "values": {"mean_charges_e": {"Pr": 2.22, "Ni": 1.36, "Co": 1.65, "O": -1.24}, "mean_basin_volumes_Å3": {"Pr": 16.0, "Ni": 7.7, "Co": 6.6, "O": 11.0}}, "ground_state": {"method": "r²SCAN+U", "program": "our DFT code", "energy_above_hull_meV_per_atom": 0, "magnetic_order_without_4f_moments": "ferromagnetic"}, "run_times": {"this_property": ["Our DFT code, r²SCAN+U single point with Bader charges (10 atoms, 8×8×8 k-mesh, spin-polarised): 25 s on 16 vCPUs (Intel Xeon)."]}}